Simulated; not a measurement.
{"material": "A free film of polar orthorhombic (Pca2₁) ZrO2 with (011) faces, 4 layers of cations thick, at its crystal's own lattice, with 1 × (OH⁻ added on the polarisation's positive face and H⁺ added on its negative one) in the cell", "series": ["A free film of polar orthorhombic (Pca2₁) ZrO2 with (011) faces, at its crystal's own lattice, with 1 × (OH⁻ added on the polarisation's positive face and H⁺ added on its negative one) in the cell. What changes is the thickness.", "A free film of polar orthorhombic (Pca2₁) ZrO2 with (011) faces, 4 layers of cations thick, at its crystal's own lattice. What changes is what cancels the polarisation's bound charge.", "A free film of a compound in the phase polar orthorhombic (Pca2₁) with (011) faces, 4 layers of cations thick, at its crystal's own lattice, with 1 × (OH⁻ added on the polarisation's positive face and H⁺ added on its negative one) in the cell. What changes is the compound."], "method": "Plane-wave PAW DFT in VASP 6.6.1, with static nuclei and a 600 eV cutoff, on a neutral periodic film of Zr8O17H2 with 14 Å of vacuum and a dipole correction. It was cut from the crystal's r²SCAN+rVV10 structure (indexed on a cell of 5.273, 5.062 and 5.085 Å at 90.0°, 90.0° and 90.0°), with a face of 5.273 × 7.175 Å at 90.0°. Energies are on a 2×1 k-mesh that is shifted off Γ. Levels are on a 2×2 one with Γ, which can miss a band's edge, and so are HSE06's energies, as differences from r²SCAN+rVV10's. One-shot HSE06 is HSE06's energy and levels on r²SCAN+rVV10's orbitals, without self-consistency. There is no vibrational energy, substrate or electrode. The learned potential PET-MAD, with an electrostatic term of ours, relaxed 792 arrangements of a face on 1 cut of the crystal, with the inside held, and then 35 whole films. It also relaxed 2 starts made from the forms that like films take at another thickness or strain, in a smaller cell or in a like compound. With steps from PET-MAD, r²SCAN+rVV10 relaxed 2 structures, and this is the lowest that keeps the phase. The others ended +0.03 eV from it. No larger cell was searched, and no other phase unless this film or a like one fell into it. Every atom was free, with no symmetry. The other functionals' values are single points on that structure and on its crystal's. By our own marks, a film keeps its phase if at most a twentieth of its middle layers' bonds break, as few are new, and as vectors they lie within 0.35 Å of the crystal's on average. A bond that moves by over 1.2 Å counts as broken.", "known_errors": ["We have no measured energy for this sort of ending.", "The crystals' ionisation energies in HSE06, one-shot or self-consistent, against 9 from photoemission on oxides and GaN: 7% off on average (our mark is 10%), and 3 are too large in size; the changes between them are 71% off (mark 50%), and 24 of 27 go the right way. This missed our marks.", "A search with twice the effort, from another seed, found a lower form, by over 0.02 J/m², in 3 of 34 films with an ending or moved ions that keep their phase. The largest gain was 0.09 J/m², or 8% of their mean surface energy.", "The records give the forms so found, but a film with no such start may have missed as much.", "With hydrogen on the faces, the levels depend on which of several nearly tied arrangements is lowest. In 33 of our first 94 watered films with several forms, those within 0.1 eV of each other differed by over 0.5 eV in the vacuum's step, and by up to 1.9 eV, or 30% of an ionisation energy.", "In PBEsol, Quantum ESPRESSO's energies for each area differ from VASP's by 1.1% on average, in 82 of our bare films.", "On average over the 319 of our bare ZrO2 films that had both, one-shot HSE06 differs from self-consistent HSE06 by 0.2% in the energy for each area, +0.05 eV (+0.6%) in the ionisation energy and +0.12 eV (+2.4%) in the gap."], "doubts": ["Some of these results are doubtful; see the notes after them."], "thickness_at_the_crystal's_density_nm": 0.72, "r²SCAN+rVV10_phase": "Of the 31 bonds that its middle has as cut, it has broken 0, and it has made 1 new. As vectors they lie 0.25 Å from the crystal's. The coordination there is 6.5. So it keeps its phase.", "energies": {"about": "The film's energy over that of its crystal and the gases, for the area of its two faces, so it's their mean. The cell takes up 1 H2O, as free molecules at 0 K.", "surface_energy_J_per_m2": {"r²SCAN+rVV10": 1.235, "r²SCAN": 1.031, "PBEsol": 0.952, "LDA": 1.11, "one-shot HSE06": 0.945, "HSE06": 0.943, "spread_as_percent_of_the_main_value": 24}, "the_compound's_usual_phase": "monoclinic (P2₁/c)", "the_film's_energy_over_that_phase's_crystal_and_the_gases_meV_per_cation": {"r²SCAN+rVV10": 763.6, "r²SCAN": 658.3, "PBEsol": 614.4, "LDA": 695.2, "one-shot HSE06": 620.1, "HSE06": 619.2}, "its_own_crystal's_part_of_that_meV_per_cation": {"r²SCAN+rVV10": 34.8, "r²SCAN": 50.0, "PBEsol": 52.3, "LDA": 40.1, "one-shot HSE06": 62.4, "HSE06": 62.7}, "energy_of_the_change_from_the_bare_film_eV": {"for": "each pair of charges", "r²SCAN+rVV10": -0.867, "r²SCAN": -0.726, "PBEsol": -0.602, "LDA": -0.901, "one-shot HSE06": -0.595, "HSE06": -0.582, "methods_agree_on_the_sign": "yes"}}, "r²SCAN+rVV10_stress": {"about": "The film's stress beyond its crystal's, as the mean of its two faces. It's positive where a face would shrink, and x is along the cell's first axis.", "surface_stress_N_per_m": {"xx": -0.8, "yy": 3.35, "xy": 0.1}}, "r²SCAN+rVV10_polarisation": {"the_crystal's_bound_charge_by_formal_charges": "0.91 e on each face of the cell (39 μC/cm²), positive on the bottom", "opposite_charge_of_the_moved_ions_e": 1, "cations'_mean_shift_against_the_anions_along_x_y_and_the_normal_A": {"in_the_crystal": [0.0, 0.205, -0.204], "in_the_film's_middle": [-0.006, 0.246, -0.225]}, "about_that_shift": "The film's is the crystal's, plus the mean change in each middle cation's offset from the centre of the 8 anions that are its nearest in the unstrained crystal.", "that_shift_in_the_middle_along_the_crystal's_as_percent_of_it": 115}, "levels_eV": {"the_top's_vacuum_over_the_bottom's": {"r²SCAN+rVV10": -1.04, "r²SCAN": -1.05, "PBEsol": -0.92, "LDA": -0.89, "HSE06": -1.18}, "about_the_edges": "Against the vacuum beside each face. The film's own edges are its last filled and first empty levels, wherever in the film they lie. The crystal's edges are those of the bulk, placed by the mean potential at the middle layers' cations, so they leave out surface states and confinement.", "the_film's_own_edges": {"r²SCAN+rVV10": {"top": {"ionisation_energy": 5.95, "electron_affinity": 1.92}, "bottom": {"ionisation_energy": 6.99, "electron_affinity": 2.97}, "gap": 4.02}, "one-shot HSE06": {"top": {"ionisation_energy": 6.69, "electron_affinity": 1.48}, "bottom": {"ionisation_energy": 7.74, "electron_affinity": 2.53}, "gap": 5.21}, "HSE06": {"top": {"ionisation_energy": 6.58, "electron_affinity": 1.54}, "bottom": {"ionisation_energy": 7.76, "electron_affinity": 2.71}, "gap": 5.05}}, "the_crystal's_edges": {"r²SCAN+rVV10": {"top": {"ionisation_energy": 6.11, "electron_affinity": 1.73}, "bottom": {"ionisation_energy": 7.16, "electron_affinity": 2.77}, "gap": 4.38}, "one-shot HSE06": {"top": {"ionisation_energy": 6.86, "electron_affinity": 1.26}, "bottom": {"ionisation_energy": 7.91, "electron_affinity": 2.3}, "gap": 5.61}, "HSE06": {"top": {"ionisation_energy": 6.79, "electron_affinity": 1.29}, "bottom": {"ionisation_energy": 7.97, "electron_affinity": 2.46}, "gap": 5.5}}}, "r²SCAN+rVV10_structure": {"about": "Coordinations are Hoppe's effective ones, with their weighted bond lengths. An anion's charge is Bader's, with its hydrogens'. A face's anions are those down to 1.2 Å under its outer layer of cations.", "space_group_within_0.05_A": "P1", "its_cut_leaves_two_like_faces": false, "the_crystal": {"coordination": 6.8, "bond_A": 2.148, "bader_charge_e": 2.68, "anions": ["4 O on 3 cations at 2.12 Å, -1.33 e", "4 O on 4 cations at 2.19 Å, -1.35 e"]}, "layers_of_cations_from_the_top": {"coordination": [5.2, 6.6, 6.4, 5.6], "bond_A": [2.09, 2.151, 2.14, 2.092], "bader_charge_e": [2.61, 2.68, 2.65, 2.63]}, "spacings_between_them_A": [1.55, 2.068, 1.35], "their_changes_from_the_crystal's_percent": [-13.6, 15.3, -24.7], "each_face's_anions_and_any_foreign_ones_inside": {"top": ["1 O on 2 cations at 2.04 Å, -1.30 e", "3 O on 3 cations at 2.13 Å, -1.32 e", "1 OH on 2 cations at 2.23 Å, -0.72 e"], "bottom": ["1 O on 2 cations at 1.98 Å, -1.25 e", "3 O on 3 cations at 2.11 Å, -1.30 e", "1 OH on 1 cation at 1.94 Å, -0.63 e"]}, "cell_A": [[5.273, 0.0, 0.0], [0.0, 7.175, 0.0], [0.0, 0.0, 22.7]], "fractional_positions": {"H": "0.9912 0.9181 0.6918; 0.0661 0.8626 0.3082", "O": "0.4274 0.9782 0.6902; 0.2850 0.5089 0.6650; 0.9000 0.8667 0.6588; 0.7416 0.4613 0.6552; 0.1323 0.2133 0.6102; 0.6269 0.1295 0.5828; 0.2487 0.7623 0.5817; 0.7427 0.7215 0.5704; 0.8592 0.3789 0.5220; 0.3215 0.4719 0.5164; 0.2621 0.0210 0.5021; 0.7647 0.9699 0.4869; 0.6888 0.6133 0.4387; 0.1796 0.7373 0.4361; 0.2702 0.2586 0.4189; 0.7863 0.2455 0.4173; 0.0119 0.9536 0.3363", "Zr": "0.4669 0.2332 0.6530; 0.5230 0.7338 0.6484; 0.0214 0.5042 0.5961; 0.9742 0.9830 0.5688; 0.4792 0.7467 0.4953; 0.5396 0.2377 0.4874; 0.0212 0.4736 0.4452; 0.0391 0.0239 0.4185"}}, "notes_on_the_results": {"doubts": ["The bare film leaves this phase, so the energy of the change from it includes that, and is only rough. "]}, "run_times": ["a crystal's r²SCAN+rVV10 relaxation in VASP, with steps from PET-MAD, 10 runs (12 to 24 atoms): 274 to 1,537 s each on 16 vCPUs (AMD EPYC, Intel Xeon).", "a search of the faces with the learned potential PET-MAD, 5 runs (24 to 27 atoms): 180 to 379 s each on 16 vCPUs (AMD EPYC, Intel Xeon).", "a film's r²SCAN+rVV10 relaxation in VASP, with steps from PET-MAD, 2 runs (27 atoms): 280 to 439 s each on 16 vCPUs (AMD EPYC, Intel Xeon).", "relaxations with the learned potential PET-MAD, 3 runs (24 to 27 atoms): 29 to 44 s each on 8 vCPUs (AMD EPYC, Intel Xeon).", "a film's single points in VASP, in r²SCAN+rVV10, r²SCAN, PBEsol and the LDA, with Bader's charges by critic2 (27 atoms): 272 s on 16 vCPUs (AMD EPYC).", "a film's one-shot HSE06 single point in VASP, after one in r²SCAN+rVV10, 2 runs (24 to 27 atoms): 180 to 349 s each on 16 vCPUs (AMD EPYC).", "a film's HSE06 single point in VASP, after one in r²SCAN+rVV10, 2 runs (24 to 27 atoms): 1,312 to 1,676 s each on 16 vCPUs (AMD EPYC).", "a crystal's single points in VASP, in r²SCAN+rVV10, r²SCAN, PBEsol and the LDA, with Bader's charges by critic2 (12 atoms): 174 s on 8 vCPUs (AMD EPYC).", "a crystal's one-shot HSE06 single point in VASP, after one in r²SCAN+rVV10, 3 runs (12 atoms): 171 to 197 s each on 8 vCPUs (AMD EPYC).", "a crystal's HSE06 single point in VASP, after one in r²SCAN+rVV10, 3 runs (12 atoms): 850 to 1,197 s each on 32 vCPUs (AMD EPYC).", "a crystal's single points in VASP, in r²SCAN+rVV10, r²SCAN, PBEsol and the LDA, with Bader's charges by critic2, 2 runs (12 atoms): 179 to 240 s each on 16 vCPUs (AMD EPYC).", "a film's r²SCAN+rVV10 relaxation in VASP, with steps from PET-MAD, 6 runs (24 atoms): 360 to 2,162 s each on 8 vCPUs (AMD EPYC, Intel Xeon).", "a film's single points in VASP, in r²SCAN+rVV10, r²SCAN, PBEsol and the LDA, with Bader's charges by critic2 (24 atoms): 341 s on 8 vCPUs (AMD EPYC).", "a crystal's r²SCAN+rVV10 relaxation in VASP, with steps from PET-MAD, 2 runs (12 atoms): 330 to 446 s each on 8 vCPUs (Intel Xeon).", "a molecule's r²SCAN+rVV10 relaxation in VASP, and its single points in the other functionals (3 atoms): 457 s on 16 vCPUs (AMD EPYC)."]}